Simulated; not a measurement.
{"formula": "Mg3In4Bi", "space_group": "C2/m", "property": "relaxed structure and formation energy", "method": {"name": "r²SCAN", "program": "dft", "known_error": "On alloys and other crystals with few anions or none in our tests, it missed measured formation enthalpies by 0.05 eV per atom and volumes by 1.5% on average. Its competing phases and elements may have used any of our builds. Put on one zero, their energies agreed within 0.13 meV per atom in nine of ten, but about one magnetic run in fifty ended in another state."}, "notes": ["The hull is built from a list of measured and predicted phases of these elements, in the same method. Most of those were relaxed by a learned potential and then loosely by DFT, which in a few left the potential's cell as it was.", "Without spin–orbit coupling, which lowers free atoms of Tl, Pb, Bi and Po, the cohesive energy is too high.", "The states at the Fermi level are averaged over about 0.1 eV.", "A label such as Mg1 counts that element's sites, in the structure's order.", "The formation energy is relative to hcp Mg, tetragonal In and rhombohedral Bi.", "Our list of phases has no other structure of this formula, so none was compared."], "structure": {"cell": {"a": 21.524, "b": 3.363, "c": 5.445, "beta": 89.16}, "sites": [["Mg", "2a", 0, 0, 0], ["Mg", "4i", 0.1282, 0, 0.588], ["In", "4i", 0.2507, 0, 0.2516], ["In", "4i", 0.3757, 0, 0.9186], ["Bi", "2d", 0, 0.5, 0.5]], "relaxed_in": "r²SCAN", "before_relaxation": {"source": "a calculated one from the Alexandria database", "space_group": "C2/m", "cell": {"a": 21.963, "b": 3.381, "c": 5.494, "beta": 93.1}, "sites": [["Mg", "2a", 0, 0, 0], ["Mg", "4i", 0.1278, 0, 0.5419], ["In", "4i", 0.2532, 0, 0.2525], ["In", "4i", 0.3766, 0, 0.9565], ["Bi", "2d", 0, 0.5, 0.5]]}}, "values": {"formation_energy_eV_per_atom": -0.071, "energy_above_hull_meV_per_atom": 94, "cohesive_energy_eV_per_atom": 2.2, "band_gap_eV": 0.0, "states_at_fermi_level_per_eV_per_atom": 0.43, "unenhanced_sommerfeld_coefficient_mJ_per_K2_per_mol_of_atoms": 1.02, "density_g_per_cm3": 6.25, "volume_Å3_per_atom": 24.63, "magnetic_order": "none", "formation_energy_with_spin_orbit_eV_per_atom": -0.063, "band_gap_with_spin_orbit_eV": 0.0, "states_at_fermi_level_with_spin_orbit_per_eV_per_atom": 0.42, "dimensions_of_bonding": 3, "is_polar": false, "nearest_neighbours_Å": {"Mg–In": 3.17, "In–In": 3.18, "Mg–Bi": 3.2}, "neighbours": {"Mg1": "4 In at 3.20 Å, 4 Bi at 3.20 Å and 4 Mg (2 at 3.36 and 2 at 3.53 Å) [cuboctahedron]", "Mg2": "7 In (2 at 3.17, 1 at 3.19 and 4 at 3.23 Å), 2 Bi at 3.27 Å and 3 Mg (2 at 3.36 and 1 at 3.53 Å) [cuboctahedron]", "In1": "9 In at 3.18 to 3.36 Å and 3 Mg (1 at 3.19 and 2 at 3.23 Å) [cuboctahedron]", "In2": "6 Mg (2 at 3.17, 2 at 3.20 and 2 at 3.23 Å), 5 In (1 at 3.22, 2 at 3.34 and 2 at 3.36 Å) and 1 Bi at 3.49 Å [cuboctahedron]", "Bi": "8 Mg (4 at 3.20 and 4 at 3.27 Å), 2 Bi at 3.36 Å and 2 In at 3.49 Å [cuboctahedron]"}, "lowest_mixture_of_other_formulas": [{"formula": "Mg2In5", "space_group": "P4/mbm", "share_of_atoms": 0.656, "formation_energy_eV_per_atom": -0.096, "structure_is_by_analogy": true}, {"formula": "Mg3Bi2", "space_group": "Ia-3", "share_of_atoms": 0.312, "formation_energy_eV_per_atom": -0.324, "structure_is_from": "the Materials Project"}, {"formula": "In", "space_group": "Cmce", "share_of_atoms": 0.031, "formation_energy_eV_per_atom": -0.019, "lies_below_the_elements_reference": true, "structure_is_by_analogy": true}], "energy_above_that_mixture_meV_per_atom": 94}, "notes_on_the_results": {"notes": ["DFT reaches this structure both by itself and after a learned potential has taken the relaxation's first steps. No distortion of lower symmetry was looked for, except any that an order of spins or orbitals brings, so the crystal may be unstable against one.", "The values with spin–orbit coupling rest on a further run, with no atom moved. All the others leave it out. The coupling's change in the states at the Fermi level is only rough, above all near a band's edge, since its tetrahedra aren't corrected for the bands' curvature.", "No moments survive from a start with parallel spins."]}, "run_times": {"relaxation_and_ground_state": ["The learned potential PET-MAD, first guess at the structure, which DFT may not use (8 atoms): 10 s on 4 vCPUs (Intel Xeon).", "r²SCAN single point, 4 runs (8 atoms): from 11 s (160 k-points, light settings) to 21 s (160 k-points, spin-polarised, light settings) on 4 vCPUs (AMD EPYC), summing to 57 s.", "r²SCAN single point (8 atoms, 450 k-points): 10 s on 16 vCPUs (AMD EPYC).", "r²SCAN relaxation, 3 runs (8 atoms): from 19 s (288 k-points, 8 steps) to 25 s (450 k-points, 9 steps) on 16 vCPUs (AMD EPYC), summing to 67 s.", "r²SCAN relaxation, 2 runs (8 atoms, 80 k-points): 16 s (4 steps) and 28 s (10 steps) on 4 vCPUs (AMD EPYC).", "r²SCAN single point with band energies (8 atoms, 288 k-points, bands at 324 k-points): 13 s on 16 vCPUs (AMD EPYC).", "r²SCAN single point with density of states (8 atoms, 120 k-points, 960-point k-mesh for the density of states): 12 s on 16 vCPUs (AMD EPYC).", "r²SCAN+SOC single point with density of states (8 atoms, 120 k-points, 960-point k-mesh for the density of states): 29 s on 16 vCPUs (AMD EPYC).", "Together these used 42 vCPU-minutes."]}}